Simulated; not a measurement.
{"formula": "Ti2Ta3Ru", "space_group": "P6_3/mmc", "property": "Mössbauer parameters", "of": {"nucleus": "99Ru"}, "method": {"name": "r²SCAN", "program": "dft", "known_error": "In our tests its isomer shifts missed 11 measured ones by 0.06 mm/s on average, of a range of 1.9."}, "notes": ["The parameters are for atoms at rest. Velocities are for the γ ray of 89.4 keV. The coupling is eQVzz, for the excited level's tabulated quadrupole moment Q of +231 mb (Stone, IAEA, INDC(NDS)-0833, 2021).", "The isomer shift is against Ru metal, from the density at the nucleus by a straight line that is fitted to the measured shifts of 11 sites. Four of those are complex ions, which we calculated in salts of our own choice. We haven't compared this nucleus's calculated couplings with measured ones.", "Spin–orbit coupling is left out, which can move the gradients at and beside Ta. In our tests it moved some heavy elements' by next to nothing, and Bi's in Bi₂Se₃ by over half."], "values": {"sites": {"Ru": {"isomer_shift_mm_per_s": 0.3, "quadrupole_coupling_mm_per_s": 0.39, "Vzz_1e21_V_per_m2": 5.03, "asymmetry": 0, "Vzz_axis": "along c"}}}, "structure": {"cell": {"a": 5.503, "c": 8.154}, "sites": [["Ti", "4f", "1/3", "2/3", 0.0629], ["Ta", "6h", 0.8306, 0.6612, 0.25], ["Ru", "2a", 0, 0, 0]], "relaxed_in": "r²SCAN", "starting_structure": "a guess, made by putting other elements into a known structure and scaling its cell"}, "ground_state": {"method": "r²SCAN", "program": "dft", "energy_above_hull_meV_per_atom": 186, "magnetic_order": "none"}, "notes_on_the_results": {"notes": ["By Löwdin's projections, Ru's d orbitals hold 7.37 electrons, and dxy + dx²−y² − (dxz + dyz)/2 − dz² is −0.08, with z along the axis of Vzz. These counts move charge from anions to cations, so they compare only between sites with like neighbours, and to about 0.03 electron. A positive imbalance makes Vzz more positive, but uneven p orbitals, which aren't counted, often outweigh it."]}, "run_times": {"this_property": ["r²SCAN single point with electric field gradients (12 atoms, 1,152 k-points): 11 s on 16 vCPUs (AMD EPYC).", "r²SCAN single point with electric field gradients (12 atoms, 486 k-points): 19 s on 4 vCPUs (AMD EPYC).", "r²SCAN single point (12 atoms, 486 k-points): 34 s on 4 vCPUs (Intel Xeon).", "Together these used 6.5 vCPU-minutes."]}}